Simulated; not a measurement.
{"property": "formation energy and charge levels of a defect in a 2D semiconductor or insulator", "host": "monolayer MoSe₂ (2H)", "formula": "MoSe2", "defect": "Nb on a site of Mo beside F on a site of Se", "symbol": "Nb_Mo–F_Se", "series": ["Atoms on a site of Mo, beside F on a site of Se, in monolayer MoSe₂, with what is put in changing", "Monolayers with Nb on the site of a cation beside F on the site of an anion, with the host changing"], "method": "Plane-wave PAW DFT in our DFT code, on a free-standing monolayer that repeats only in its plane, with no symmetry and no vibrations. r²SCAN+rVV10 made 66 rough relaxations in a cell of 48 sites at one k-point, from different sites, remade bonds, random moves and net spins, and from the lowest neutral shapes among 120 relaxations in a learned potential. The search had no starts from the learned potential PET-MAD. In 3,051 other cases its starts gave a neutral form over 0.1 eV (4% of a typical gap) below the other first starts' in 1.0%, and such a form of another defect in 2.4%. That test covered only neutral states. r²SCAN+rVV10 relaxed the lowest few at each charge in the main cell of 108 sites at Γ, and HSE06, which has no dispersion here, relaxed the lowest few of those, and each charge's shape at the next. r²SCAN+rVV10 also tried HSE06's lowest. rev-vdW-DF2 relaxed only r²SCAN+rVV10's lowest, or failing that HSE06's. Each of these three functionals has its own lattice, which is held. Forces were brought under 0.025 eV/Å. The charges from −2 to +2 were tried. The screened hybrid is a single point on HSE06's structure. It is r²SCAN with a share of exact exchange that follows the sheet's calculated screening, from 6% at short range to 100% at long range. Spin–orbit coupling is only in the values that name it, which are single points with any moment along the normal. Each listed charge's lowest state in the main cell was tested by our DFT code's search for lower electronic states. A charged cell is corrected to a lone defect by our own form of the dielectric-slab correction (after Komsa and others, Phys. Rev. X 4, 031044), with r²SCAN+rVV10's static polarisabilities and the far atoms' potentials.", "lab_check_and_known_error": "This kind missed its lab check for levels, sites and ionisation energies, and passed it for the type of doping. The levels were measured by tunnelling in Mo and W dichalcogenides on substrates, while these sheets are free, and are themselves uncertain by 0.1 to 0.35 eV. With spin–orbit shifts added, HSE06's one-electron levels missed 21 measured depths by 0.30 eV on average (14% of the gap, against a mark of 10%), mostly by being shallower, and ordered 87% of clearly different pairs rightly. Its charge transition levels missed 12 by 0.29 eV (15%), the screened hybrid's by 0.27 (14%), and both ordered only 55% rightly. HSE06 had the measured type of doping in 24 of 26 cases, and the site, shape or spin in 10 of 14, some of them measured on thicker crystals, and two hosts' ionisation energies missed by 3% on average. Before doubtful measurements were set aside those were 25 of 29, 10 of 15 and, for three hosts, 6%. No formation energy was checked against a measurement. In r²SCAN+rVV10, and mostly in Mo and W dichalcogenides, a cell about twice as large moved formation energies and levels by 0.02 eV on average (under 1% of the mean energy or gap), though a shallow carrier's can move by 0.2. In that functional VASP repeated 49 formation energies to 0.02 eV on average (0.7% of their mean size), and 99 levels to under 0.01 eV (0.3% of the gap). In 59 cases from across this kind, a search with three times the starts found an HSE06 state that was over 0.1 eV lower (4% of a typical gap) at 10 of 195 charges, by up to 0.85 eV, though at none in a Mo or W dichalcogenide.", "definitions": "A defect counts as named while its guests stay near their sites and no other atom leaves its own by most of a bond. Other defects of the same atoms, such as swaps, weren't searched in full. Charge transition levels are thermodynamic, between the lowest shapes and spins found at each charge, and include the weakly screened energy of charging a sheet in vacuum. Of the band gaps, only the screened hybrid's and G₀W₀'s have that energy too, so a level just beyond another method's edge (a negative depth) can be inside a free sheet's gap. The screened hybrid's depths can be a few tenths of an eV too large, as its gap is mostly wider than G₀W₀'s and lacks spin–orbit coupling. A substrate or a dielectric would narrow the gap, and make donors and acceptors shallower. A carrier spreads over the cell if its mean weight on the outer half of the atoms is over 60% of that on all. A charge that is only such a carrier isn't counted, and a method that doesn't hold a charge has no value for its levels. A defect that is positive at mid-gap acts as a donor, and one that is negative as an acceptor, while a neutral one may still be a deep trap. There two charges are given where a level lies within 0.1 eV, and a neutral defect's spread carrier counts as given up. The screening length is 2π times the in-plane polarisability. One-electron levels are Kohn–Sham eigenvalues above that method's valence band, aligned by the far atoms with no charge correction. They're among the ten bands on either side of the last filled one, less those that spread over the cell. Without spin or spin–orbit coupling each holds two electrons. HSE06's solid reservoirs have r²SCAN+rVV10's cells, which are scaled to its own minimum unless they hold layers, chains or molecules. In a limit that is rich in one of the host's elements, the monolayer sets the other's, and no further compound is considered. A method in which the monolayer is unstable against its elements has no such limits. Heights count from the bent sheet, and nearest atoms are in Å from the defect's middle, with z along the normal. Moments are Hirshfeld's. A small v is a vacancy.", "notes": ["At the charge +2, r²SCAN+rVV10 didn't hold a further hole at the defect.", "In HSE06 the level to the charge -2 lies well inside the conduction band, and isn't listed.", "In the screened hybrid the charge +1 is stable over less than 0.15 eV, which is within the method's error."], "host_values": {"lattice_constants_Å": {"HSE06": [3.281], "r²SCAN+rVV10": [3.304], "rev-vdW-DF2": [3.304]}, "bonds_in_HSE06_Å": {"Mo–Se": [2.51]}, "band_gap_eV": {"HSE06": 1.98, "screened hybrid": 2.44, "r²SCAN+rVV10": 1.57, "rev-vdW-DF2": 1.49, "r²SCAN+rVV10 with spin–orbit coupling": 1.46, "G₀W₀ from r²SCAN, on HSE06's structure": 2.18}, "valence_band_from_the_vacuum_eV": {"HSE06": -5.72, "screened hybrid": -5.99, "r²SCAN+rVV10": -5.58, "rev-vdW-DF2": -5.53, "r²SCAN+rVV10 with spin–orbit coupling": -5.48}, "static_screening_length_in_r²SCAN+rVV10_Å": 49.5, "carriers_trapped_by_the_perfect_sheet": {"about": "In the same cells and methods, the sheet with no defect was searched for a pair of holes or of electrons that traps itself, from joined atoms and broken bonds, and in HSE06 for a single carrier, from a few distortions. A positive depth means that they are lower trapped than in the band, and a negative one that the state is metastable. No barrier to trapping was calculated, and none of this was checked against a measurement.", "states": [{"carriers": "an electron", "structure_in_HSE06": "No bond is made or broken. The largest moment is 0.53 μB, on Mo.", "transition": "(0/-1)", "below_the_conduction_band_eV": {"HSE06": -0.29, "screened hybrid": -0.07}}]}, "formation_energy_eV_per_formula_unit": {"HSE06": -2.31, "r²SCAN+rVV10": -2.05, "rev-vdW-DF2": -1.85}}, "formation_energy_when_neutral_eV": {"from bcc Nb, F₂ gas, bcc Mo and solid Se (P3_121)": {"HSE06": -2.51, "r²SCAN+rVV10": -2.83, "rev-vdW-DF2": -2.53}, "on the two limits": "They are lower bounds, since a guest's own compounds with the host's elements may form first, which can raise them by several eV.", "Mo-rich, with Nb from bcc Nb and F from F₂ gas": {"HSE06": -3.67, "r²SCAN+rVV10": -3.85, "rev-vdW-DF2": -3.45}, "Se-rich, with Nb from bcc Nb and F from F₂ gas": {"HSE06": -4.82, "r²SCAN+rVV10": -4.87, "rev-vdW-DF2": -4.37}}, "energy_to_part_it_into_its_two_neutral_defects_eV": {"HSE06": 1.53, "r²SCAN+rVV10": 1.48, "rev-vdW-DF2": 1.49}, "charge_with_the_Fermi_level_at_mid_gap": {"HSE06": "0", "screened hybrid": "0", "r²SCAN+rVV10": "0", "rev-vdW-DF2": "0"}, "charges_stable_within_the_gap": {"HSE06": [0, -1], "screened hybrid": [1, 0, -1]}, "charge_transition_levels": [{"transition": "(+1/0)", "from_the_vacuum_eV": {"HSE06": -5.93, "screened hybrid": -5.91}, "above_the_valence_band_eV": {"HSE06": -0.21, "screened hybrid": 0.07}, "below_the_conduction_band_eV": {"HSE06": 2.18, "screened hybrid": 2.36}}, {"transition": "(0/-1)", "from_the_vacuum_eV": {"HSE06": -4.02, "screened hybrid": -3.98, "r²SCAN+rVV10": -4.0, "rev-vdW-DF2": -3.96, "r²SCAN+rVV10 with spin–orbit coupling": -4.0}, "above_the_valence_band_eV": {"HSE06": 1.7, "screened hybrid": 2.01, "r²SCAN+rVV10": 1.58, "rev-vdW-DF2": 1.58, "r²SCAN+rVV10 with spin–orbit coupling": 1.48}, "below_the_conduction_band_eV": {"HSE06": 0.28, "screened hybrid": 0.43, "r²SCAN+rVV10": 0.0, "rev-vdW-DF2": -0.08, "r²SCAN+rVV10 with spin–orbit coupling": -0.02}}], "agreement_of_the_methods": "HSE06, r²SCAN+rVV10 and rev-vdW-DF2 agree on the sign of the formation energy from the elements, and span 0.32 eV, or 11% of the largest. HSE06, screened hybrid, r²SCAN+rVV10 and rev-vdW-DF2 agree on its charge at mid-gap. From the vacuum, the 2 functionals' (+1/0) levels span 0.02 eV, or 1% of HSE06's gap. From the vacuum, the 4 functionals' (0/-1) levels span 0.06 eV, or 3% of HSE06's gap.", "states": [{"charge": 1, "method": "HSE06", "net_spin_μB": 1, "structure": "One Nb lies 0.09 Å sideways from a site of Mo, with 1 F at 2.18 Å, 5 Se at 2.55 Å and 6 Mo at 3.19 (×2), 3.28 (×2) and 3.41 (×2) Å. One F lies 0.50 Å inwards from a site of Se, with 1 Nb at 2.18 Å and 2 Mo at 2.21 Å. The two sites are 2.52 Å apart. The Nb and the F are 2.18 Å apart.", "largest_moments_μB": ["Mo 0.31", "Mo 0.30", "Nb 0.14"], "Bader_charges_e": ["Nb +1.61", "F -0.75"], "one_electron_levels_in_the_gap_eV": {"HSE06": ["0.35: down, empty, 59% on Mo, 28% on Se, 12% on Nb"]}, "charge_correction_eV": 0.69, "nearest_atoms": ["Nb 0.00 -0.92 -0.08", "F 0.00 0.92 1.09", "Mo -1.62 1.83 -0.10", "Mo 1.62 1.83 -0.10", "Se 1.64 -1.93 1.62", "Se -1.64 -1.93 1.62", "Se 0.00 0.93 -1.82", "Se 1.66 -1.99 -1.69", "Se -1.66 -1.99 -1.69", "Se 3.22 0.90 1.60", "Se -3.22 0.90 1.60", "Se -1.62 3.68 1.60", "Se 1.62 3.68 1.60", "Mo 3.28 -0.98 -0.04", "Mo -3.28 -0.98 -0.04", "Mo 1.69 -3.88 -0.01", "Mo -1.69 -3.88 -0.01"]}, {"charge": 0, "method": "HSE06", "net_spin_μB": 0, "structure": "One Nb lies on a site of Mo, with 1 F at 2.21 Å, 5 Se at 2.54 (×4) and 2.56 Å and 6 Mo at 3.23 (×2), 3.28 (×2) and 3.31 (×2) Å. One F lies 0.52 Å inwards from a site of Se, with 2 Mo at 2.20 Å and 1 Nb at 2.21 Å. The two sites are 2.51 Å apart. The Nb and the F are 2.21 Å apart.", "Bader_charges_e": ["Nb +1.59", "F -0.75"], "one_electron_levels_in_the_gap_eV": {"HSE06": [], "r²SCAN+rVV10 with spin–orbit coupling": []}, "nearest_atoms": ["Nb 0.00 -0.94 -0.09", "F 0.00 0.94 1.08", "Mo -1.61 1.86 -0.10", "Mo 1.62 1.86 -0.10", "Se 1.64 -1.89 1.63", "Se -1.64 -1.89 1.63", "Se 1.66 -1.95 -1.72", "Se -1.66 -1.95 -1.72", "Se 0.00 0.95 -1.81", "Se 3.22 0.93 1.60", "Se -1.62 3.71 1.60", "Se -3.22 0.93 1.60", "Se 1.62 3.71 1.60", "Mo 3.28 -0.95 -0.05", "Mo -3.28 -0.95 -0.05", "Mo 1.65 -3.81 -0.02", "Mo -1.64 -3.81 -0.02"]}, {"charge": -1, "method": "HSE06", "net_spin_μB": 1, "structure": "One Nb lies 0.05 Å sideways from a site of Mo, with 1 F at 2.14 Å, 5 Se at 2.55 (×4) and 2.56 Å and 6 Mo at 3.20, 3.28, 3.30, 3.33 (×2) and 3.35 Å. One F lies 0.38 Å inwards and 0.29 Å sideways from a site of Se, with 1 Mo at 2.14 Å and 1 Nb at 2.14 Å. From it, that site's other neighbours are 1 Mo at 2.71 Å. The two sites are 2.51 Å apart. The Nb and the F are 2.14 Å apart.", "largest_moments_μB": ["Mo 0.92", "Mo -0.08", "Mo 0.06", "Mo -0.06", "F 0.05"], "Bader_charges_e": ["Nb +1.63", "F -0.77"], "one_electron_levels_in_the_gap_eV": {"HSE06": ["0.54: up, filled, 62% on Mo, 27% on Se, 7% on F", "0.14: down, filled, 66% on Mo, 26% on Se, 7% on Nb"], "r²SCAN+rVV10 with spin–orbit coupling": ["0.11: filled", "0.72: filled"]}, "charge_correction_eV": 0.72, "nearest_atoms": ["Nb -0.12 -0.86 -0.03", "F 0.12 0.86 1.22", "Mo 1.49 1.90 -0.05", "Se -1.79 -1.82 1.65", "Se 1.52 -1.84 1.65", "Se 1.51 -1.88 -1.69", "Se -1.78 -1.87 -1.69", "Se -0.16 1.03 -1.76", "Mo -1.88 1.99 -0.21", "Se 3.12 0.98 1.62", "Se 1.46 3.77 1.62", "Se -3.37 1.01 1.56", "Se -1.78 3.76 1.56", "Mo 3.15 -0.90 -0.03", "Mo -1.79 -3.75 0.00", "Mo -3.43 -0.90 -0.04", "Mo 1.51 -3.75 0.00"]}], "run_times": ["r²SCAN+rVV10 single point in our DFT code (48 atoms): 16 s on 4 vCPUs (AMD EPYC).", "r²SCAN+rVV10 rough relaxations of the search, up to eight in turn, in our DFT code, 16 runs (48 atoms): 70 to 3,013 s each on 4 vCPUs (AMD EPYC 9755).", "relaxations with a learned potential, and not DFT (48 atoms): 4 s on one shared H100.", "r²SCAN+rVV10 single point in our DFT code, 5 runs (108 atoms): 47 to 216 s each on 16 vCPUs (AMD EPYC, AMD EPYC 9755).", "r²SCAN+rVV10 relaxation in our DFT code, 8 runs (108 atoms): 122 to 490 s each on 16 vCPUs (AMD EPYC 9755).", "HSE06 single point in our DFT code (108 atoms): 20 s on one H200.", "HSE06 relaxation in our DFT code, 10 runs (108 atoms): 14 to 46 s each on one H100.", "HSE06 search for a lower electronic state in our DFT code, 5 runs (108 atoms): 63 to 166 s each on one H100.", "screened hybrid single point in our DFT code (108 atoms): 43 s on one H200.", "screened hybrid single point with a search for a lower electronic state in our DFT code, 4 runs (108 atoms): 53 to 163 s each on one H100.", "rev-vdW-DF2 single point in our DFT code (108 atoms): 37 s on 16 vCPUs (AMD EPYC).", "rev-vdW-DF2 relaxation with a search for a lower electronic state in our DFT code, 4 runs (108 atoms): 138 to 828 s each on 16 vCPUs (AMD EPYC 9755, Intel Xeon Platinum 8488C).", "r²SCAN+rVV10 search for a lower electronic state in our DFT code, 3 runs (108 atoms): 656 to 944 s each on 16 vCPUs (AMD EPYC 9755).", "r²SCAN+rVV10 spin–orbit single point in our DFT code (108 atoms): 20 s on one H200.", "r²SCAN+rVV10 spin–orbit single point with a search for a lower electronic state in our DFT code, 3 runs (108 atoms): 26 to 61 s each on one H100."]}